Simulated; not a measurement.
{"formula": "BaAcBS4", "space_group": "P2_1/m", "property": "effective masses", "method": {"name": "r²SCAN without spin–orbit coupling or phonons, as the bare bands' conductivity masses, averaged over each edge's carriers at 300 K", "program": "The DFT code and BoltzTraP2 26.3.1", "known_error": "In our tests against HSE06 with spin–orbit coupling, r²SCAN's mean masses were 8% off for the electrons of 12 semiconductors and 13% off for the holes of nine, which were mostly too light."}, "notes": ["A carrier's mass is the harmonic mean over directions.", "The distance to the next band is the least at one k-point, among the states within 0.1 eV of the edge.", "Spin–orbit coupling on its heavy atoms can change the masses markedly.", "Coordinates of k are in the reciprocal axes of the conventional cell.", "The remaining notes are on the crystal's structure and ground state.", "The gap in r²SCAN is typically 20 to 30% too narrow, by our tests."], "values": {"electron_mass_mₑ": 0.9, "electron_masses_by_direction_mₑ": {"along b": 0.72, "at 5° from the normal to the ab plane": 0.75, "at 5° from a": 1.6}, "electron_density_of_states_mass_mₑ": 1.4, "effective_density_of_conduction_states_at_300_K_per_cm3": 4.1e+19, "conduction_bottom_at": "near k = (0.33, 0, 0)", "distance_to_the_next_conduction_band_eV": 0.53, "hole_mass_mₑ": 0.89, "hole_masses_by_direction_mₑ": {"along b": 0.34, "at 4° from the normal to the bc plane": 4.0, "at 4° from c": 5.5}, "hole_density_of_states_mass_mₑ": 1.8, "effective_density_of_valence_states_at_300_K_per_cm3": 6e+19, "valence_top_at": "Γ", "distance_to_the_next_valence_band_eV": 0.09}, "structure": {"cell": {"a": 6.27, "b": 6.53, "c": 8.736, "beta": 108.28}, "sites": [["Ba", "2e", 0.203, 0.25, 0.4242], ["Ac", "2e", 0.2798, 0.25, 0.9561], ["B", "2e", 0.6933, 0.25, 0.7912], ["S", "2e", 0.8425, 0.25, 0.0316], ["S", "2e", 0.8933, 0.25, 0.6594], ["S", "4f", 0.496, 0.5102, 0.2562]], "relaxed_in": "r²SCAN", "starting_structure": "a calculated one from the Alexandria database"}, "ground_state": {"method": "r²SCAN", "program": "dft", "energy_above_hull_meV_per_atom": 9, "magnetic_order": "none"}, "run_times": {"this_property": ["r²SCAN single point with band energies, 6 runs (14 atoms, 30 k-points): from 10 s (bands at 55 k-points) to 50 s (bands at 254 k-points) on 16 vCPUs (Intel Xeon), summing to 3.8 min.", "r²SCAN single point with band energies (14 atoms, 30 k-points, bands at 1 k-point): 18 s on 4 vCPUs (Intel Xeon).", "BoltzTraP2, band interpolation and Boltzmann transport (14 atoms, 7 bands, 807 irreducible k-points): 28 s on 4 vCPUs (AMD EPYC).", "Together these used 64 vCPU-minutes."]}}